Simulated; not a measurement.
{"title": "Diffusion of Sb through TiB₂, as an interstitial", "series": ["Guests in TiB₂, between the sites", "Sb in conducting borides, oxides and phosphides, between the sites"], "method": "Plane-wave PAW DFT in our DFT code, in a neutral periodic cell of the ideal crystal, of fixed size, at 0 K, with no zero-point energy or spin–orbit coupling. The learned potentials PET-MAD-S 1.6 and PET-OMat-S 1.0 proposed starting structures, and give none of the values. r²SCAN relaxed them with quicker settings: a 2×2×2 k-mesh, a smearing of 0.2 eV, coarser grids, larger cores for a host's late metals, and plane waves that fade out around 390 eV. r²SCAN's energies are single points at those structures, on a 6×6×5 mesh (interpolated from a coarser one) with that cutoff at 390 eV and a search for lower electronic and magnetic states, and are extrapolated from a smearing of 0.1 eV to none. PBEsol, RPBE and optB86b-vdW gave single points on the coarse mesh, with spin only where r²SCAN has moments and with those structures stretched to each one's own lattice, and take r²SCAN's correction for the mesh.", "search": "As the barrier was high, each potential led a search of its own. In the one that is kept, the potential found 26 forms and tried 214 paths between them. Over both, r²SCAN made 99 relaxations, screened the saddles that could matter by single points, and made 61 climbing-image elastic bands, from bent starts. No saddle's vibrations were calculated. The search lets the guest push out a host atom that stays near, but adds no other defect to the ideal crystal. This is diffusion through the perfect lattice, while in a real film grain boundaries are often much faster.", "definitions": "The migration barrier is the highest saddle of the lowest path found on which the guest can travel without end, over the defect's lowest form. The highest saddle over the guest's own element is the solution energy plus the barrier. The guest comes from rhombohedral Sb. A relaxation volume is by how much the defect would swell the crystal at a fixed shape (which the bulk modulus also assumes), and directions are on the conventional cell's three axes.", "known_errors": "Interstitials' barriers in compounds haven't been checked against measurements. In tests, a final mesh 1.6 times as dense moved 9 barriers by 0.01 eV on average (0.4% of their size, and 0.03 eV at most), and 21 vacancies' formation energies by 0.03 eV on average (1.4% of their size, and 0.13 eV at most). Cells of twice the size moved 14 barriers by 0.09 eV on average (3.0% of their size, and 0.39 eV at most), and 12 vacancies' formation energies by 0.07 eV on average (2.3% of their size, and 0.29 eV at most). VASP in our DFT code's place moved 7 barriers by 0.01 eV on average (0.3% of their size, and 0.02 eV at most), and 4 vacancies' formation energies by 0.01 eV on average (0.3% of their size, and 0.02 eV at most). The search can miss a lower path or form. Of 53 routes that a test searched again, twice as hard and with other potentials, 4 ended with a saddle or a resting form over 0.1 eV lower, and 2 with one that much higher, by up to 23% of the barrier. ", "host": {"name": "TiB₂", "structure": "AlB₂ type", "space_group": "P6/mmm (191)", "r²SCAN lattice constants, Å": [3.025, 3.025, 3.222], "r²SCAN bulk modulus, GPa": 263, "supercell": "192 sites, at least 12.1 Å from their images", "formation energy, eV per atom": {"r²SCAN": -1.12, "PBEsol": -1.13, "RPBE": -1.04, "optB86b-vdW": -1.1}, "r²SCAN mean Bader charges, e": {"Ti": 1.54, "B": -0.77}, "r²SCAN chemical potentials, in eV from the pure elements'": {"Ti-rich": {"Ti": 0.0, "B": -1.68}, "B-rich": {"Ti": -3.36, "B": 0.0}}}, "values": {"migration barrier, eV": {"r²SCAN": 3.52, "PBEsol": 3.46, "RPBE": 3.32, "optB86b-vdW": 3.42}, "solution energy, eV": {"r²SCAN": 14.84, "PBEsol": 14.25, "RPBE": 14.21, "optB86b-vdW": 14.27}, "highest saddle over the guest's own element, eV": {"r²SCAN": 18.37, "PBEsol": 17.71, "RPBE": 17.53, "optB86b-vdW": 17.68}, "directions": "That barrier is for travel within the (0 0 1) plane or any equivalent.", "migration barrier in all three dimensions (an upper bound), eV": {"r²SCAN": 4.77, "PBEsol": 4.71, "RPBE": 4.48, "optB86b-vdW": 4.57}, "agreement": "r²SCAN, PBEsol, RPBE and optB86b-vdW put the migration barrier from 3.32 to 3.52 eV, a spread of 6% of r²SCAN's value."}, "rates": {"about": "Each is log₁₀ of a rate in s⁻¹, as ν exp(−E/kT) with that functional's energy. ν is 20 THz, the frequency in a sine-shaped well of the limiting hop's r²SCAN height, length and mass. That leaves out the entropy and the number of equivalent hops, which can add two or more decades, and an error of 0.1 eV is 0.75 decades at 400 °C.", "one interstitial's passages over the highest saddle": {"100 °C": {"r²SCAN": -34.3, "PBEsol": -33.4, "RPBE": -31.6, "optB86b-vdW": -32.8}, "400 °C": {"r²SCAN": -13.1, "PBEsol": -12.6, "RPBE": -11.6, "optB86b-vdW": -12.3}, "800 °C": {"r²SCAN": -3.3, "PBEsol": -2.9, "RPBE": -2.3, "optB86b-vdW": -2.7}}}, "the lowest form, in r²SCAN": {"form": "The guest is on a site of B, 0.03 Å from its centre. An atom of B (2.8 Å from the guest) lies off the sites, 1.75 Å from an atom of B.", "guest's nearest atoms' distances, Å": {"B": [2.06, 2.07, 2.09], "Ti": [2.52, 2.53, 2.53, 2.54, 2.55, 2.56]}, "guest's Bader charge, e": -0.61, "guest's Bader volume, Å³": 16.9, "guest's moment, μB": 0.0, "relaxation volume, Å³": 29.4, "atoms around the guest (x y z from it, Å)": "B -0.01 -2.06 0.00; B -1.81 1.00 -0.01; B 1.84 0.98 0.10; Ti -0.03 1.84 -1.71; Ti 1.61 -0.97 -1.70; Ti 1.62 -0.93 1.71; Ti -1.62 -0.96 -1.70; Ti -1.63 -0.95 1.71; Ti -0.42 1.84 1.72; B 1.49 1.78 1.62; B 1.53 2.64 0.02; B 1.54 -2.69 0.01; B -3.11 -0.04 -0.01; B -1.59 2.67 -0.04; B -1.56 -2.70 0.01; B 3.15 -0.05 -0.02; B -0.01 -0.03 -3.24; B -0.05 -0.03 3.27; B -0.05 3.48 -0.02"}, "the highest saddle, in r²SCAN": {"on a hop in which": "an atom of B moves 1.89 Å", "guest's nearest atoms' distances, Å": {"B": [2.15, 2.16, 2.18, 2.3, 2.71], "Ti": [2.44, 2.46, 2.54, 2.62, 2.71]}, "guest's Bader charge, e": 0.04, "guest's Bader volume, Å³": 15.6, "guest's moment, μB": 0.0, "relaxation volume, Å³": 31.6, "atoms around the guest (x y z from it, Å)": "B 1.21 -1.13 -1.37; B -0.35 2.13 -0.11; B -2.03 -0.79 -0.04; B -0.30 1.45 -1.76; Ti 1.31 1.17 1.70; Ti -0.38 -1.72 1.71; Ti -0.63 -1.73 -1.75; Ti 1.61 1.11 -1.74; Ti -1.89 1.09 1.61; B 1.19 -2.43 -0.16; B 2.81 0.22 0.00; Ti -2.17 1.04 -1.66; B 1.25 2.85 -0.01; B -1.90 -2.49 -0.01; B -0.32 0.19 3.20; B -0.35 0.23 -3.20; B -0.34 -3.32 -0.06; B 2.76 1.96 0.00; B -1.91 2.85 0.00; B -3.42 0.18 0.02; B 1.19 -0.69 3.18; B 1.22 -0.70 -3.17"}, "path": {"about": "Energies here are r²SCAN's with the quicker settings, over form A, which is the lowest with the final ones. These hops can be repeated without end, and each round advances the guest by 1.51 Å along [0 1 0] on average.", "forms": {"A": {"energy, eV": 0.0, "form": "The guest is on a site of B, 0.03 Å from its centre. An atom of B (2.8 Å from the guest) lies off the sites, 1.75 Å from an atom of B."}, "B": {"energy, eV": 0.42, "form": "The guest is on a site of B, 0.02 Å from its centre. An atom of B (2.2 Å from the guest) lies off the sites, 1.67 Å from an atom of B."}, "C": {"energy, eV": 3.32, "form": "The guest lies off the sites, 0.83 Å from the nearest. Empty or shared sites: B (0.8 Å from the guest), B (0.9 Å from the guest). An atom of B (2.3 Å from the guest) lies off the sites, 1.74 Å from an atom of B. An atom of B (2.3 Å from the guest) lies off the sites, 1.73 Å from an atom of B."}}, "hops": [{"from": "A", "to": "B", "in which": "an atom of B moves 1.2 Å", "top, eV": 0.62}, {"from": "B", "to": "C", "in which": "an atom of B moves 1.89 Å", "top, eV": 3.48}, {"from": "C", "to": "B", "in which": "an atom of B moves 1.89 Å", "top, eV": 3.48}, {"from": "B", "to": "A", "in which": "an atom of B moves 1.2 Å", "top, eV": 0.62}]}, "run_times": ["r²SCAN relaxation of the perfect supercell, in our DFT code (192 atoms): 76 s on 16 vCPUs (AMD EPYC).", "r²SCAN single points at the full cutoff, on the fine mesh with a search for lower electronic states, and on the coarse mesh, in our DFT code (192 atoms): 831 s on 16 vCPUs (Intel Xeon).", "single points in PBEsol, RPBE, optB86b-vdW, in our DFT code (192 atoms): 170 s on 8 vCPUs (AMD EPYC).", "relaxations of a reference crystal or molecule in each functional, in our DFT code, 8 runs (2 to 36 atoms): 6 to 56 s each on 8 vCPUs (AMD EPYC).", "a search for forms and paths with the learned potential PET-OMat-S 1.0, which only proposes structures, 2 runs (193 atoms): 4,220 to 5,531 s each on 8 vCPUs (AMD EPYC, Intel Xeon).", "a stretch of the search for the lowest path, which is many r²SCAN relaxations and elastic bands, in our DFT code, 2 runs (193 atoms): 841 to 1,580 s each on one H100.", "a search for forms and paths with the learned potential PET-MAD-S 1.6, which only proposes structures (193 atoms): 10,287 s on 8 vCPUs (Intel Xeon).", "r²SCAN single points at the full cutoff, on the fine mesh with a search for lower electronic states, and on the coarse mesh, in our DFT code, 3 runs (193 atoms): 31 to 33 s each on one H100.", "single points in PBEsol, RPBE, optB86b-vdW, in our DFT code (193 atoms): 18 s on one H100."]}